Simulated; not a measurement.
{"formula": "ScZn2Ge", "space_group": "P4/mmm", "property": "orbital make-up of the electronic states", "method": {"name": "r²SCAN, with Löwdin's projections of the states", "program": "our DFT code", "known_error": "In our tests on 61 crystals, our DFT code and VASP agreed within 0.05 eV on a centre and 1 point on a share nine times in ten, but another choice of orbitals often changes a share by 10 to 60% of itself, and typically moves a centre by 0.1 eV, or by 0.3 for an early metal's d and 0.7 for a metal's p."}, "notes": ["Our DFT code projects the states on free atoms' orbitals, made orthogonal by Löwdin's method, and our own script averages over energy, so counts and shares are approximate.", "A shell's centre is the mean energy of the middle 80% of its filled states, over all its element's atoms, and its marks are the means around their 10% and 90% points. Its count includes its share of the bonds, so a formally empty shell has one too.", "In our tests against measurement (in arXiv:1505.05245 and arXiv:2007.11150), r²SCAN put the d states of Zn and Cd 1.6 to 3.2 eV too high.", "Energies are from the Fermi level, and states are counted down to −17 eV. A shell may have gaps between its marks, so its centre is a mean and needn't be a level. Weight in a distant band can pull a mark far out, and the centre too.", "Densities of states are of both spins, and are converged to about 5%, except beside narrow peaks and in dips. Those at the Fermi level are averaged over about 0.1 eV, so beside a steep edge they take in its tail.", "The rest of the states lies in shells that aren't named, such as most elements' outer s, or in no orbital, as between the atoms. Most metals' empty p shells aren't projected on, so their neighbours' counts and shares take in part of that weight.", "The d shell of Sc is wide enough to take in part of the neighbours' states, so its weight in the filled states and at the Fermi level can be too high."], "values": {"filled_shells": {"Sc 3d": {"electrons_per_atom": 2.3, "centre_eV": -2.19, "lower_mark_eV": -6.6, "upper_mark_eV": -0.4}, "Zn 3d": {"electrons_per_atom": 10.0, "centre_eV": -7.68, "lower_mark_eV": -8.0, "upper_mark_eV": -7.3}, "Ge 4s": {"electrons_per_atom": 1.6, "centre_eV": -8.93, "lower_mark_eV": -10.6, "upper_mark_eV": -4.5}, "Ge 4p": {"electrons_per_atom": 3.5, "centre_eV": -3.32, "lower_mark_eV": -7.0, "upper_mark_eV": -1.2}}, "states_at_the_fermi_level_per_eV_per_atom": 0.26, "mean_states_per_eV_per_atom_in_ranges_from_the_fermi_level": {"−1.5 to 0 eV": 0.36, "−0.3 to 0 eV": 0.24, "0 to 0.3 eV": 0.28, "0 to 1.5 eV": 0.37}, "shares_at_the_fermi_level_percent": {"Sc 3d": 54, "Ge 4p": 14, "Ge 4s": 1, "Zn 3d": 1, "the rest": 30}, "states_at_the_fermi_level_per_eV_per_atom_of_its_element": {"Sc 3d": 0.56, "Zn 3d": 0.007, "Ge 4s": 0.014, "Ge 4p": 0.14}}, "structure": {"cell": {"a": 3.941, "c": 4.203}, "sites": [["Sc", "1a", 0, 0, 0], ["Zn", "2e", 0, 0.5, 0.5], ["Ge", "1c", 0.5, 0.5, 0]], "relaxed_in": "r²SCAN", "starting_structure": "a calculated one from the Alexandria database"}, "ground_state": {"method": "r²SCAN", "program": "our DFT code", "energy_above_hull_meV_per_atom": 37, "magnetic_order": "none"}, "notes_on_the_results": {"notes": ["Within 1.5 eV of the Fermi level the density of states, per eV and atom and averaged over about 0.1 eV, is highest (0.59) at −1.30 eV. Within 1.5 eV of the Fermi level it is lowest (0.24) at −0.20 eV."]}, "run_times": {"this_property": ["Our DFT code, r²SCAN single point with density of states (4 atoms, 9×9×9 k-mesh, 4,624-point k-mesh for the density of states): 26 s on 4 vCPUs (Intel Xeon)."]}}